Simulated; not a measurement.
{"formula": "La3Si3Cl2", "space_group": "C2/m", "property": "Seebeck coefficient against doping and temperature", "of": {"carriers": "holes"}, "method": {"name": "Boltzmann equation at a constant relaxation time, on HSE06's bands with spin–orbit coupling, as our own script fitted them to its levels and r²SCAN's", "program": "The DFT code and BoltzTraP2 26.3.1", "known_error": "In our tests on five undoped semimetals at 300 K, it had the wrong sign in two, and missed the measured coefficients by 8 to 79 μV/K, while it gave another, Fe₂VAl, a false gap of about 1 eV. In later tests with the DFT code on ScAs and WSi₂, whose bands overlap by over 1 eV, it had the right signs, and missed their small coefficients by up to 7 μV/K. Our only test on a doped crystal whose bands overlap by over 0.1 eV in r²SCAN was Cu₃SbSe₄, which is really a semiconductor, and there it missed measured coefficients by up to 370 μV/K. Our checks add no k-points between the lines that a note describes, so a value can occasionally be off by several times what they show, above all where many bands cross near an edge, as in a supercell."}, "notes": ["Each mass is that of one parabolic band with as many holes and the same conductivity or Seebeck coefficient. Those are of the holes alone, and count the undoped crystal's own among them. The Seebeck mass is null where no such band was found.", "While one sign of carrier conducts, the coefficient depends on how the relaxation time changes with energy, and not on its length. The second set of values has scattering in proportion to the density of states, which in doped crystals missed measurements by more, nearly always falling short, and sometimes had the wrong sign. Among undoped semimetals it had the measured sign in CoSi, NbP, NbAs, TaAs and ScAs, but on r²SCAN's bands not in Fe₂VAl.", "Doping only moves the Fermi level in the static crystal's bands, which is crude at 10²¹ per cm³. Phonon drag and polarons are left out, and whether the crystal can be so doped or so heated isn't calculated."], "caution": "Some of these results are doubtful; see the notes after them.", "values": {"net_doping_per_cm3": [1e+18, 1e+19, 1e+20, 1e+21], "seebeck_coefficient_microvolt_per_K": {"300 K": [-2, -2, -2, -10], "600 K": [-10, -10, -10, -19], "900 K": [-19, -19, -20, -28]}, "seebeck_coefficient_with_scattering_by_density_of_states_microvolt_per_K": {"300 K": [-20, -20, -21, -11], "600 K": [-31, -31, -31, -22], "900 K": [-32, -32, -32, -26]}, "seebeck_coefficient_by_axis_microvolt_per_K": {"best conducting": {"300 K": [-10, -10, -11, -16], "600 K": [-20, -20, -21, -29], "900 K": [-29, -29, -30, -39]}, "second": {"300 K": [31, 31, 31, 8], "600 K": [31, 31, 31, 10], "900 K": [15, 15, 15, 5]}, "third": {"300 K": [null, null, null, null], "600 K": [null, null, null, null], "900 K": [null, null, null, null]}}, "conductivity_over_relaxation_time_1e18_per_ohm_m_s": {"300 K": [87, 87, 87, 83], "600 K": [87, 87, 86, 80], "900 K": [86, 86, 85, 78]}, "conductivity_over_relaxation_time_by_axis_1e18_per_ohm_m_s": {"best conducting": {"300 K": [200, 200, 200, 170], "600 K": [200, 200, 200, 170], "900 K": [200, 200, 200, 170]}, "second": {"300 K": [47, 48, 50, 66], "600 K": [48, 48, 49, 59], "900 K": [49, 49, 50, 54]}, "third": {"300 K": [null, null, null, null], "600 K": [null, null, null, null], "900 K": [null, null, null, null]}}, "undoped_seebeck_coefficient_microvolt_per_K": {"300 K": -2, "600 K": -10, "900 K": -19}, "undoped_seebeck_coefficient_with_scattering_by_density_of_states_microvolt_per_K": {"300 K": -20, "600 K": -31, "900 K": -32}, "undoped_seebeck_coefficient_by_axis_microvolt_per_K": {"best conducting": {"300 K": -10, "600 K": -20, "900 K": -29}, "second": {"300 K": 31, "600 K": 31, "900 K": 15}, "third": {"300 K": null, "600 K": null, "900 K": null}}, "undoped_conductivity_over_relaxation_time_1e18_per_ohm_m_s": {"300 K": 87, "600 K": 87, "900 K": 86}, "undoped_conductivity_over_relaxation_time_by_axis_1e18_per_ohm_m_s": {"best conducting": {"300 K": 200, "600 K": 200, "900 K": 200}, "second": {"300 K": 47, "600 K": 48, "900 K": 49}, "third": {"300 K": null, "600 K": null, "900 K": null}}, "undoped_carriers_of_each_sign_per_cm3": {"300 K": 2.7e+21, "600 K": 2.7e+21, "900 K": 2.7e+21}, "fermi_level_below_the_valence_band_top_eV": {"300 K": [0.96, 0.97, 0.97, 1.06], "600 K": [0.96, 0.96, 0.97, 1.06], "900 K": [0.95, 0.95, 0.96, 1.06]}, "conductivity_mass_in_electron_masses": {"300 K": [2.9, 2.9, 2.9, 3.1], "600 K": [2.9, 2.9, 2.9, 3.1], "900 K": [2.9, 2.9, 2.9, 3.1]}, "seebeck_mass_in_electron_masses": {"300 K": [null, null, null, null], "600 K": [null, null, null, null], "900 K": [null, null, null, 0.12]}, "overlap_of_these_bands_eV": 1.42}, "structure": {"cell": {"a": 18.078, "b": 4.248, "c": 10.621, "beta": 97.96}, "sites": [["La", "4i", 0.0359, 0, 0.3305], ["La", "4i", 0.1167, 0, 0.9908], ["La", "4i", 0.1806, 0, 0.6483], ["Si", "4i", 0.4116, 0, 0.2229], ["Si", "4i", 0.4356, 0, 0.4491], ["Si", "4i", 0.4814, 0, 0.8886], ["Cl", "4i", 0.2032, 0, 0.3724], ["Cl", "4i", 0.2735, 0, 0.892]], "relaxed_in": "r²SCAN+rVV10", "starting_structure": "a calculated one from the Materials Project"}, "ground_state": {"method": "r²SCAN+rVV10", "program": "dft", "energy_above_hull_meV_per_atom": 0, "magnetic_order": "none"}, "notes_on_the_results": {"notes": ["The bands are r²SCAN's, corrected by a fit to HSE06's own levels at 36 k-points. Near the edges the fit misses a point that is left out of it by about 8 meV, on average.", "The bands have an overlap of 1.42 eV, against an overlap of 1.20 eV in r²SCAN with spin–orbit coupling. A narrow gap or an overlap can change much with the method, and these results with it. HSE06 was made self-consistent on a thin k-mesh, which can widen a narrow gap by about 0.05 eV. HSE06 places f bands only roughly, so these results would be unreliable if the narrow f bands of La lay near a band edge, which this calculation doesn't tell.", "Within 0.3 eV of their top, the valence bands have maxima at the zone-boundary point k = (0.5, 0.5, −0.5) (2 valleys). Here k is in the reciprocal axes of the conventional cell. Valleys with a barrier of under 15 meV between them count as one. Where two bands cross, the interpolation can make the crossing look like a valley.", "The sums count the calculated bands' states within 1.2 eV of the band edges, with BoltzTraP2's limit on the Fermi function's argument (fd._FD_XMAX) set to 60. For the second set, our script finds the mean squared velocity at each energy in bins of 0.005 meV, on up to eight randomly shifted k-meshes.", "BoltzTraP2 interpolated the bands from 4,063 k-points that symmetry leaves distinct, and misses further points in and around the overlap by about 2 meV. The crystal's lattice planes lie up to 10.5 Å apart, so each k-point near a band edge was put on a line of 16 across the zone, at right angles to those planes. As a check, the sums were repeated with lines of half as many, and with a Fourier series that is smoother from one line to the next, and on a coarser mesh of the interpolated bands, each time with other random shifts. That changes the given tables of Seebeck coefficients and conductivities by 5% or less, with a coefficient's size taken as at least 86 μV/K and at most 500. Any that it changes by over 5%, or doesn't give, is null, as is an axis's coefficient wherever its conductivity is. So is any mass or power factor that rests on one, or itself changes by over 10%, or whose best doping isn't settled.", "If the real crystal has a gap, even HSE06 may leave it too narrow or closed, since the structure was relaxed without one, which can move the bonds that set it.", "The undoped crystal's own electrons and holes change the coefficient by 10 μV/K or more up to 10²¹ per cm³ at 300 K, up to 10²¹ at 600 K and up to 10²¹ at 900 K, and the second set's often at heavier doping and lower temperature too. Those values, of which some even have their sign reversed, hang on the overlap, and on giving electrons and holes the same relaxation time.", "The undoped values hang on the overlap, and the coefficient above all on the assumption that electrons and holes have the same relaxation time.", "The values without an axis are for grains of all orientations side by side. In so low a symmetry the axes are the conductivity's principal ones, which are found anew at each doping and temperature. It can conduct under 5% as well along the third as it does at best, so the coefficient there is of little use, and a few carriers of the other sign can set it.", "No doping that was calculated gives the coefficient the carriers' own sign, so they have no power factor."]}, "run_times": {"this_property": ["r²SCAN single point (16 atoms, 24 k-points): 10 s on 4 vCPUs (Intel Xeon).", "r²SCAN single point (16 atoms, 240 k-points): 11 s on 16 vCPUs (AMD EPYC).", "r²SCAN single point with band energies (16 atoms, 120 k-points, bands at 168 k-points): 22 s on 16 vCPUs (AMD EPYC).", "r²SCAN+SOC single point with band energies, 14 runs (16 atoms, 144 k-points): from 42 s (bands at 8 k-points) to 2.4 min (bands at 35 k-points) on 16 vCPUs, summing to 18 min.", "Gaussian-process model of a hybrid's correction to the bands, 3 runs: 2 to 3 s each on 4 vCPUs (AMD EPYC), summing to 8 s.", "HSE06+SOC single point with band energies, 2 runs (16 atoms, 10 k-points, light settings): 2.4 min (bands at 12 k-points) and 3.4 min (bands at 18 k-points) on 16 vCPUs (AMD EPYC).", "r²SCAN+SOC single point with band energies, 32 runs (16 atoms, 144 k-points): from 1.7 min to 6.1 min (both of those: bands at 103 k-points) on 16 vCPUs (Intel Xeon), summing to 84 min.", "BoltzTraP2, band interpolation and Boltzmann transport, 2 runs (16 atoms, 23 bands, 4,063 irreducible k-points): 4.8 to 5.5 min each on 16 vCPUs.", "BoltzTraP2, band interpolation and Boltzmann transport, 2 runs (16 atoms, 23 bands): 2.2 min (4,063 irreducible k-points) and 3.0 min (2,773 irreducible k-points) on 4 vCPUs (AMD EPYC).", "BoltzTraP2, band interpolation and search for valleys (16 atoms, 23 bands, 770 irreducible k-points): 32 s on 4 vCPUs (AMD EPYC).", "Together these used 32 vCPU-hours."]}}